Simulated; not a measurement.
{"formula": "YPtAl2", "space_group": "Cmcm", "property": "optical response and colour of a metal", "method": {"name": "r²SCAN", "program": "dft", "known_error": "In our tests on 21 metals, its reflectance near 633 nm missed the measured one by 4 percentage points in the median, but by 19 to 28 in copper, TiN and AuAl₂, and in an earlier test by 38 in VN."}, "notes": ["The spectrum is that of independent particles, without local fields or spin–orbit coupling. The free electrons' damping isn't calculated, but taken as 0.1 eV. The transitions between bands are smeared by 0.1 eV, and their lifetimes, which would smooth peaks and dips, are left out.", "A reflectance is a flat surface's at normal incidence, and the colour is that of its mirror reflection in daylight. They and ε are means over polarisations. The film is free-standing and has that mean ε, and the sunlight is AM1.5G. The sphere is far smaller than the wavelength, and a value for a range is a mean over photon energy.", "The lowest plasmon is taken as the first energy at which ε₁ rises through zero with an ε₂ under 2, or under 5 if that zero is sharp. The strongest peak of energy loss can lie far higher. Over 8 eV ε₁ often grazes zero, so the plasmon can be many eV wide, and another zero could have counted. Its energy hasn't been tested against measurement."], "values": {"unscreened_plasma_energy_of_free_electrons_eV": 4.06, "least_unscreened_plasma_energy_over_polarisations_eV": 3.09, "polarisation_of_plasmon_and_onset": "along a", "lowest_plasmon_eV": 15.44, "interband_onset_eV": null, "reflectance_percent": {"450 nm": 51, "550 nm": 55, "633 nm": 58, "650 nm": 58}, "permittivity_at_633_nm": {"ε1": -1.4, "ε2": 25}, "interband_ε2": {"0.5 eV": 27, "0.75 eV": 27, "1 eV": 21, "1.25 eV": 15, "1.5 eV": 18, "2 eV": 23, "3 eV": 11, "5 eV": 9.4}, "plasmonic_quality_−ε1/ε2_at_633_nm": 0.06, "colour_CIELAB": {"L*": 79, "a*": 1, "b*": 4, "C*": 4}, "sunlight_absorbed_by_an_opaque_piece_percent": 45, "daylight_through_a_10_nm_film_percent": 23, "width_of_hyperbolic_range_eV": 0.0, "absorption_of_a_small_sphere_in_water_um2_per_um3": {"400 to 700 nm": 17, "700 to 1350 nm": 5.4}, "mean_interband_ε2_from_800_to_2500_nm": 21}, "structure": {"cell": {"a": 4.228, "b": 10.358, "c": 6.949}, "sites": [["Y", "4c", 0, 0.0683, 0.25], ["Pt", "4c", 0, 0.7874, 0.25], ["Al", "8f", 0, 0.3506, 0.0544]], "relaxed_in": "r²SCAN", "starting_structure": "a calculated one from the Alexandria database"}, "ground_state": {"method": "r²SCAN", "program": "dft", "energy_above_hull_meV_per_atom": 0, "magnetic_order": "none"}, "notes_on_the_results": {"notes": ["The free electrons' plasma energy is 4.06 eV (5.1 along a, 3.8 along b and 3.1 along c). The plasmon is given for light polarised along a, where the crystal conducts best. That polarisation's ε₁ first rises through zero at 1.45 eV, but with an ε₂ of 14 that is too damped to count as a plasmon. The lowest zero that is sharp, or has little loss, is the plasmon at 15.44 eV.", "Up to 8 eV, the mean ε₂ of the transitions between bands has local peaks of 30 at 1.8 eV and 9.5 at 4.9 eV. For light polarised along a, the ε₂ of the transitions between bands is already over 1 at 0.3 eV, the lowest energy that is looked at, so no onset is given. A clear window, in which it stays under 1 just above the plasmon, is looked for only where the plasmon lies under 5 eV.", "At 633 nm, by axis, ε is −2.2 + 22i along a, 2.2 + 26i along b and −4.2 + 26i along c. Depending on the polarisation, it reflects 57% along a, 57% along b and 61% along c, a contrast of 4 points.", "The absorption of a small sphere of it in water has no strong, clear peak between 0.5 and 5 eV, but rises to 51 μm² per μm³ by 5 eV. The sphere's plasmon needs ε₁ near −3.5 and a small ε₂.", "From 4.75 eV to 6.35 eV, ε₁ is negative for one polarisation and positive for another, and that is the widest of several such stretches. But to count as hyperbolic it has to be larger in size than ε₂ in both, and no such range is 0.05 eV wide. Within that stretch it comes nearest at 6.08 eV, where ε is −4.3 + 7.3i along a, 2.8 + 7.3i along b and −1.8 + 5.3i along c."]}, "run_times": {"this_property": ["r²SCAN single point with independent-particle optics (8 atoms, 480 k-points, 65 empty bands, k·p interpolation between the k-points): 21 min on 4 vCPUs (AMD EPYC)."]}}